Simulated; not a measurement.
{"formula": "Sc4S3", "space_group": "Cmmm", "property": "electron–phonon coupling and superconductivity", "method": {"name": "Harmonic phonons and their coupling to the electrons by linear response in r²SCAN, without spin–orbit coupling, and then the isotropic Eliashberg equations, with an assumed μ* of 0.13, the conventional value (arXiv:cond-mat/9604124), which we take at the phonons' root mean square energy", "program": "dft", "known_error": "In our tests on 39 superconductors it gave 0.3 to 5.5 times the measured transition temperature, and typically 1.3 times, on 20 its λ was typically 1.5 times the value inferred from experiment, and a few metals that hardly superconduct, or don't, got transitions of up to 12 K."}, "notes": ["The mesh of phonons stands for a supercell 12 Å wide. The electrons' smearing of 0.4 eV, with which the phonons were calculated, can hide a weak charge-density wave. For the sums over the Fermi surface, the phonons and their coupling were interpolated onto a much denser mesh.", "A transition temperature of zero means that none was found down to 0.1 K.", "Our own script gets the gap at 0 K, which is Δ and not 2Δ, from the isotropic transition by Mitrović's fit, the coherence length from that gap, and the penetration depth from λ and the plasma energy, as means over directions for a crystal without defects."], "caution": "Some of these results are doubtful; see the notes after them.", "structure": {"cell": {"a": 7.232, "b": 10.189, "c": 3.638}, "sites": [["Sc", "4g", 0.2498, 0, 0], ["Sc", "4j", 0, 0.2501, 0.5], ["S", "2c", 0.5, 0, 0.5], ["S", "4e", 0.25, 0.25, 0]], "relaxed_in": "r²SCAN", "starting_structure": "a calculated one from the Alexandria database"}, "values": {"electron_phonon_coupling_lambda": 0.36, "lambda_by_the_element_that_moves": {"Sc": 0.26, "S": 0.09}, "three_lowest_branches_share_of_lambda_percent": 22, "most_strongly_coupled_share_of_the_zone_that_gives_half_of_lambda_percent": 37, "superconducting_temperature_K": 0.14, "superconducting_temperature_at_other_mu_star_K": {"0.10": 0.44, "0.16": 0}, "superconducting_temperature_anisotropic_K": 0.26, "superconducting_temperature_by_mcmillans_formula_K": 0.16, "superconducting_temperature_by_allen_and_dynes_formula_K": 0.16, "superconducting_gap_meV": 0.022, "london_penetration_depth_nm": 79, "coherence_length_nm": 2500, "sommerfeld_coefficient_with_phonon_enhancement_mJ_per_K2_per_mol_of_formula_units": 11, "states_of_both_spins_at_fermi_level_per_eV_per_atom": 0.5, "plasma_energy_eV": 2.9, "root_mean_square_fermi_speed_1e6_m_per_s": 0.35, "coupling_weighted_logarithmic_mean_phonon_energy_meV": 21, "coupling_weighted_root_mean_square_phonon_energy_meV": 25, "lambda_times_mean_square_phonon_energy_meV2": 220, "phonon_energy_below_which_half_of_lambda_lies_meV": 21, "highest_phonon_energy_meV": 47}, "ground_state": {"method": "r²SCAN", "program": "dft", "energy_above_hull_meV_per_atom": 10, "magnetic_order": "none"}, "notes_on_the_results": {"notes": ["The anisotropic transition temperature is from equations that let the gap vary over the Fermi surface, and follow the density of states away from the Fermi level. At a quarter of that temperature, the middle 90% of the states at the Fermi level have gaps of 0.022 to 0.055 meV, a spread of 98% of their mean. With a transition under 1 K, that spread is unsure, and isn't among the values.", "With an eighth of the points on the mesh for the Fermi surface, λ comes out within 1%, and the transition within 0.1 K. The density of states on the mesh for the Fermi surface is 3% above the converged one, so λ is probably about as much too high. The figure that is given for the states at the Fermi level is the converged one, and not the mesh's. The phonons' own mesh wasn't refined. At q = (0, 0, 0.5), q = (0, 1, 0.5) and q = (0.5, 0.5, 0) in the reciprocal axes of the cell that is given, where a distortion would double the primitive cell, the phonons are merely interpolated, so an instability there could be missed."]}, "run_times": {"this_property": ["r²SCAN single point, 2 runs (7 atoms): 5 s (80 k-points) and 17 s (672 k-points) on 4 vCPUs (Intel Xeon 6975P-C).", "r²SCAN relaxation (7 atoms, 250 k-points, 2 steps): 16 s on 4 vCPUs (Intel Xeon Platinum 8488C).", "r²SCAN DFPT electron–phonon coupling with its ground state, Boltzmann resistivity and Eliashberg equations (7 atoms, 324 k-points, 12-point q-mesh, 6,144-point fine k- and q-mesh): 41 min on 60 vCPUs (Intel Xeon).", "Together these used 41 vCPU-hours."]}}